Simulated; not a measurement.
{"material": "amorphous SiO₂/largely crystalline HfO₂ with an oxide layer of 75% Dy and 25% Y", "family": "dipole layers between amorphous silica and largely crystalline hafnia", "design": {"dopant": "Y", "codopant": "Dy", "share": 75}, "added_cations_1e14_per_cm2": {"Dy": 5.44, "Y": 1.81}, "method": "Learned potentials made this structure. NEP89 quenched the two films, and PET-MAD relaxed them, and then, with every mass set to 25 u, melted the middle of the stack at 5000 K, held it at 3200 K for 4.5 ps, cooled it to 1400 K in 9 ps and then to 100 K, and relaxed it. r²SCAN in our DFT code at 500 eV (PAW, Γ point, dipole correction) then relaxed it for up to 12 steps, towards 0.12 eV/Å. Atoms tagged 0 stayed where the potentials put them, and those tagged 2 moved as one body. The undoped stacks' and crystalline oxides' values were calculated beforehand in our DFT code, with the same PAW files. A threshold shift is the vacuum step of a blank, which is the same stack with a layer of HfO₂, less this stack's. The learned potential is poor for open 4f shells, so it melted Y in place of Dy, and only the DFT relaxation tells the two apart. There Dy is trivalent, with its 4f electrons held in the core, so their levels are left out of the gap.", "check_against_measurements": "This method missed its check: for six elements, differences between mean shifts were 0.32 V off, where 0.25 was allowed and predicting no change gives 0.44. That supports a large change's direction, and not its size. The other quantities are unchecked. Measured with Dy alone, in other stacks: about −0.25 V from a 1 nm cap, of which an unknown share reached the interface (Van Elshocht et al., Journal of Vacuum Science and Technology B 27, 209, 2009). Measured with Y alone, in other stacks: −0.14 V for 0.1 nm of its oxide, and −0.22 V for 0.7 nm (Zheng et al., IEEE Transactions on Electron Devices, 2022).", "limits": "There is no silicon channel, gate metal or fixed charge, and the layer was put at the interface by hand. The potentials have no explicit long-range electrostatics. PET-MAD's energies favour large dipoles more than r²SCAN's do, so it probably exaggerates differences between layers. The slab's free faces can set its gap. The melt's height is fixed by an assumed volume for each oxide, which the added thickness mostly repeats.", "note": "This is one small glass. Its step scatters from glass to glass by 0.6 to 1.2 V, depending on the layer, so only the mean of many is a prediction. A state's shares are as our DFT code divides it among the atoms, and another division would give other shares.", "caution": "Some of these results are doubtful; see the notes after them.", "zero_of_the_shifts": "The blank only adds HfO₂ to HfO₂, which should shift nothing, yet its vacuum step lies 0.26 ± 0.05 V from that of the stack with no layer, for an unknown cause. So the zero of these shifts is unsure by about that much, and those from the blank were mostly more negative than the measured ones.", "threshold_shift_of_all_cells_V": {"mean": -0.321, "standard_error": 0.068, "cells": 128, "mean_from_the_stack_with_no_layer": -0.056}, "r2SCAN": {"vacuum_step_hafnia_less_silica_eV": -1.192, "slab_gap_eV": 4.524, "highest_filled_state_shares": {"Si": 0.0, "O": 0.95, "Hf": 0.05, "Dy": 0.0, "Y": 0.0}, "lowest_empty_state_shares": {"Si": 0.0, "O": 0.39, "Hf": 0.6, "Dy": 0.0, "Y": 0.0}, "threshold_shift_V": -0.226, "largest_force_left_eV_per_angstrom": 0.09, "dopants": {"Dy": {"effective_coordination_number": 5.23, "oxygen_bond_angstrom": 2.268, "share_of_its_oxygens_on_Si": 0.44, "share_of_its_oxygens_on_Hf": 0.64}, "Y": {"effective_coordination_number": 6.14, "oxygen_bond_angstrom": 2.312, "share_of_its_oxygens_on_Si": 0.15, "share_of_its_oxygens_on_Hf": 0.85}}, "Si_O_Si_bridges": 42, "oxygens_on_one_Si": 12, "O_O_bonds": 0}, "structure_from_the_learned_potentials": {"cell_angstrom": [10.5, 10.5, 29.0], "elements": "Si O O Si Si Si Si O O Si Si O Si O O O O O O Si O O Si O O O O Si O Si O Si O O O O O O Si O O O Si O Si O Si Si O Si O Si Si O O Si O O O O O O O Si O Si O O O O O O O O O Hf Hf Hf O O O Hf O Hf O Hf O Hf Hf Hf O O O Hf O O Hf Hf O O Hf Hf O O O Hf O O Hf O O Hf O O O O O Hf Hf O O Hf O O Hf O O Hf Hf O O O O O O O O O O O Hf O O O O Dy O Dy O Dy Dy O O Y O O Y Dy O O O O O Dy", "tags": "00011000001101010111011001100101111101110100111110001101111001001010101012121222221222212211211211212121112211121121212211221222211121121121112211111111111111111111", "positions_angstrom": [[0.76, 0.581, 5.777], [4.452, 4.374, 7.943], [8.65, 3.185, 6.666], [2.92, 0.209, 13.099], [10.208, 3.476, 10.17], [4.683, 7.5, 6.476], [5.706, 1.906, 5.87], [0.191, 9.733, 6.484], [2.17, 0.05, 5.125], [8.631, 1.666, 6.077], [6.403, 6.907, 10.489], [4.912, 6.558, 9.955], [9.533, 9.768, 7.626], [9.323, 6.265, 13.278], [4.379, 6.017, 5.864], [1.136, 4.959, 13.361], [1.183, 1.844, 6.702], [1.188, 2.704, 10.616], [10.048, 4.664, 11.302], [6.028, 0.928, 13.405], [5.341, 3.475, 5.605], [5.613, 10.171, 9.297], [9.094, 7.015, 14.771], [3.704, 10.429, 7.38], [3.813, 7.754, 7.832], [2.574, 9.221, 12.59], [0.857, 7.122, 11.868], [9.352, 4.511, 7.27], [2.787, 3.875, 5.966], [0.149, 5.729, 12.407], [4.206, 8.718, 5.486], [3.727, 5.928, 14.116], [10.176, 10.161, 9.074], [1.685, 0.664, 14.039], [7.343, 0.249, 14.088], [5.891, 0.461, 11.842], [7.197, 1.58, 5.327], [6.371, 8.429, 11.106], [3.251, 4.348, 9.041], [7.476, 6.732, 14.909], [8.646, 0.603, 7.32], [3.592, 3.659, 10.471], [1.56, 3.396, 6.914], [2.054, 3.38, 8.459], [3.562, 7.119, 9.301], [5.365, 5.832, 14.091], [2.368, 7.746, 11.912], [2.786, 2.22, 10.56], [2.845, 8.064, 10.388], [7.62, 7.162, 7.625], [9.89, 1.242, 5.084], [4.726, 0.668, 8.41], [6.466, 9.986, 10.676], [2.991, 1.483, 12.032], [8.622, 8.436, 7.622], [9.471, 0.476, 10.316], [7.315, 6.88, 9.16], [3.611, 1.319, 9.477], [5.874, 2.512, 13.689], [9.582, 4.357, 8.866], [0.354, 4.46, 6.635], [10.213, 0.11, 11.674], [4.675, 0.869, 5.15], [4.265, 4.461, 6.319], [7.959, 10.409, 10.344], [3.661, 10.243, 5.754], [2.599, 5.814, 9.161], [8.454, 5.859, 7.041], [3.261, 6.66, 12.731], [5.608, 1.663, 7.487], [9.308, 2.119, 10.15], [6.298, 7.531, 6.738], [10.171, 4.993, 20.283], [6.541, 1.552, 23.914], [7.281, 10.447, 18.439], [5.103, 1.551, 22.388], [6.228, 8.636, 18.593], [10.358, 5.046, 22.384], [6.215, 10.3, 22.101], [8.986, 5.045, 23.852], [3.689, 6.806, 21.909], [10.353, 1.55, 22.385], [9.785, 1.556, 20.117], [5.1, 8.552, 22.394], [3.687, 10.304, 21.906], [7.688, 10.299, 23.486], [8.947, 3.291, 21.901], [3.883, 6.744, 19.706], [7.691, 6.798, 23.486], [7.691, 3.296, 23.484], [9.506, 1.028, 15.934], [7.446, 7.482, 17.359], [3.729, 8.556, 23.866], [8.923, 3.386, 19.72], [2.54, 8.268, 19.654], [8.941, 6.801, 21.901], [3.397, 10.108, 19.874], [8.993, 10.167, 19.685], [1.289, 8.551, 23.913], [10.435, 6.76, 18.277], [2.438, 6.801, 23.49], [4.195, 10.478, 16.154], [6.224, 3.299, 22.093], [1.772, 0.226, 19.076], [1.835, 2.98, 18.687], [5.838, 1.556, 18.536], [0.974, 3.298, 22.093], [6.546, 5.047, 23.914], [3.535, 3.533, 19.628], [2.66, 5.381, 18.952], [4.696, 3.164, 18.076], [2.44, 3.298, 23.487], [5.786, 9.069, 16.159], [10.258, 8.628, 20.248], [0.967, 6.8, 22.1], [5.019, 8.564, 20.282], [0.965, 10.302, 22.1], [9.127, 6.802, 19.786], [2.436, 10.302, 23.49], [8.981, 8.55, 23.856], [3.334, 1.808, 16.035], [7.946, 5.434, 17.042], [3.731, 1.551, 23.862], [3.696, 3.297, 21.905], [9.442, 2.939, 15.584], [6.216, 6.801, 22.102], [1.294, 5.048, 23.913], [10.352, 8.551, 22.386], [5.107, 5.048, 22.389], [4.827, 5.034, 20.315], [5.946, 1.321, 16.498], [7.209, 2.533, 19.483], [8.937, 10.301, 21.899], [7.755, 8.386, 19.881], [4.502, 1.544, 20.173], [6.541, 8.55, 23.916], [3.594, 6.94, 15.392], [9.683, 5.969, 15.886], [1.288, 1.554, 23.915], [4.413, 0.21, 13.933], [5.556, 7.012, 15.968], [2.402, 9.807, 16.638], [3.735, 5.049, 23.858], [8.981, 1.545, 23.859], [3.404, 4.386, 14.55], [5.115, 3.31, 15.764], [0.897, 3.307, 16.017], [1.444, 1.359, 17.215], [6.894, 5.82, 11.52], [0.91, 4.813, 17.751], [9.957, 0.242, 13.717], [7.898, 5.347, 19.08], [9.414, 8.607, 14.864], [7.948, 9.951, 16.215], [10.018, 2.506, 13.752], [9.355, 3.74, 17.68], [1.041, 8.67, 18.133], [7.195, 4.974, 13.38], [4.653, 10.246, 18.259], [4.817, 7.269, 17.996], [9.781, 9.881, 17.89], [7.725, 3.94, 15.419], [5.974, 5.204, 16.739], [1.762, 3.037, 13.97]]}, "structure_after_r2SCAN": {"cell_angstrom": [10.5, 10.5, 29.0], "elements": "Si O O Si Si Si Si O O Si Si O Si O O O O O O Si O O Si O O O O Si O Si O Si O O O O O O Si O O O Si O Si O Si Si O Si O Si Si O O Si O O O O O O O Si O Si O O O O O O O O O Hf Hf Hf O O O Hf O Hf O Hf O Hf Hf Hf O O O Hf O O Hf Hf O O Hf Hf O O O Hf O O Hf O O Hf O O O O O Hf Hf O O Hf O O Hf O O Hf Hf O O O O O O O O O O O Hf O O O O Dy O Dy O Dy Dy O O Y O O Y Dy O O O O O Dy", "tags": "00011000001101010111011001100101111101110100111110001101111001001010101012121222221222212211211211212121112211121121212211221222211121121121112211111111111111111111", "positions_angstrom": [[0.76, 0.581, 5.777], [4.452, 4.374, 7.943], [8.65, 3.185, 6.666], [2.782, 0.183, 13.034], [10.175, 3.464, 10.161], [4.683, 7.5, 6.476], [5.706, 1.906, 5.87], [0.191, 9.733, 6.484], [2.17, 0.05, 5.125], [8.631, 1.666, 6.077], [6.36, 6.913, 10.474], [4.853, 6.597, 9.97], [9.533, 9.768, 7.626], [9.175, 6.247, 13.199], [4.379, 6.017, 5.864], [1.01, 5.01, 13.376], [1.183, 1.844, 6.702], [1.162, 2.728, 10.605], [9.978, 4.629, 11.298], [5.89, 0.914, 13.338], [5.341, 3.475, 5.605], [5.617, 10.146, 9.261], [8.905, 6.981, 14.68], [3.704, 10.429, 7.38], [3.813, 7.754, 7.832], [2.46, 9.175, 12.572], [0.73, 7.115, 11.802], [9.352, 4.511, 7.27], [2.787, 3.875, 5.966], [0.027, 5.734, 12.382], [4.206, 8.718, 5.486], [3.565, 5.841, 13.982], [10.172, 10.148, 9.07], [1.544, 0.646, 13.969], [7.197, 0.233, 14.027], [5.806, 0.463, 11.771], [7.197, 1.58, 5.327], [6.357, 8.427, 11.108], [3.247, 4.355, 9.037], [7.295, 6.671, 14.794], [8.646, 0.603, 7.32], [3.57, 3.663, 10.469], [1.56, 3.396, 6.914], [2.054, 3.38, 8.459], [3.51, 7.132, 9.29], [5.207, 5.762, 13.977], [2.246, 7.725, 11.842], [2.757, 2.224, 10.528], [2.731, 8.083, 10.328], [7.62, 7.162, 7.625], [9.89, 1.242, 5.084], [4.726, 0.668, 8.41], [6.443, 9.976, 10.654], [2.905, 1.449, 11.978], [8.622, 8.436, 7.622], [9.458, 0.462, 10.304], [7.274, 6.885, 9.147], [3.618, 1.335, 9.461], [5.755, 2.501, 13.605], [9.582, 4.357, 8.866], [0.354, 4.46, 6.635], [10.225, 0.105, 11.645], [4.675, 0.869, 5.15], [4.265, 4.461, 6.319], [7.945, 10.4, 10.364], [3.661, 10.243, 5.754], [2.574, 5.811, 9.132], [8.454, 5.859, 7.041], [3.144, 6.6, 12.596], [5.608, 1.663, 7.487], [9.293, 2.098, 10.111], [6.298, 7.531, 6.738], [10.011, 4.953, 20.15], [6.342, 1.516, 23.79], [7.088, 10.408, 18.344], [4.904, 1.515, 22.264], [6.042, 8.59, 18.468], [10.16, 5.01, 22.26], [6.016, 10.264, 21.977], [8.787, 5.009, 23.728], [3.491, 6.77, 21.784], [10.154, 1.515, 22.261], [9.612, 1.512, 19.997], [4.902, 8.516, 22.27], [3.489, 10.268, 21.782], [7.49, 10.264, 23.362], [8.749, 3.255, 21.776], [3.695, 6.704, 19.578], [7.492, 6.763, 23.362], [7.493, 3.26, 23.36], [9.375, 1.005, 15.86], [7.25, 7.431, 17.231], [3.531, 8.52, 23.742], [8.761, 3.337, 19.608], [2.363, 8.234, 19.52], [8.742, 6.765, 21.777], [3.21, 10.069, 19.747], [8.805, 10.126, 19.56], [1.09, 8.515, 23.789], [10.266, 6.736, 18.162], [2.24, 6.765, 23.366], [4.019, 10.446, 16.06], [6.025, 3.263, 21.969], [1.599, 0.194, 18.942], [1.651, 2.943, 18.57], [5.655, 1.52, 18.427], [0.776, 3.263, 21.969], [6.348, 5.011, 23.79], [3.349, 3.498, 19.5], [2.49, 5.345, 18.81], [4.514, 3.118, 17.959], [2.241, 3.263, 23.363], [5.6, 9.022, 16.048], [10.075, 8.596, 20.13], [0.769, 6.765, 21.976], [4.84, 8.528, 20.156], [0.767, 10.266, 21.976], [8.969, 6.768, 19.67], [2.237, 10.266, 23.366], [8.783, 8.515, 23.732], [3.16, 1.774, 15.946], [7.756, 5.393, 16.947], [3.532, 1.515, 23.738], [3.498, 3.261, 21.78], [9.275, 2.907, 15.493], [6.017, 6.766, 21.978], [1.096, 5.012, 23.789], [10.154, 8.516, 22.262], [4.909, 5.012, 22.265], [4.633, 5.0, 20.195], [5.78, 1.276, 16.389], [7.048, 2.497, 19.333], [8.739, 10.266, 21.775], [7.58, 8.333, 19.74], [4.331, 1.506, 20.06], [6.343, 8.514, 23.792], [3.407, 6.836, 15.267], [9.491, 5.944, 15.803], [1.09, 1.518, 23.79], [4.29, 0.199, 13.848], [5.374, 6.964, 15.843], [2.224, 9.761, 16.508], [3.536, 5.014, 23.734], [8.783, 1.51, 23.735], [3.285, 4.283, 14.386], [4.954, 3.274, 15.666], [0.727, 3.298, 15.9], [1.262, 1.325, 17.087], [6.836, 5.794, 11.469], [0.712, 4.78, 17.662], [9.824, 0.196, 13.674], [7.731, 5.318, 18.974], [9.214, 8.576, 14.774], [7.761, 9.938, 16.123], [9.834, 2.468, 13.658], [9.186, 3.692, 17.578], [0.86, 8.639, 18.005], [7.024, 4.866, 13.3], [4.464, 10.214, 18.136], [4.634, 7.224, 17.872], [9.588, 9.838, 17.773], [7.544, 3.89, 15.352], [5.785, 5.17, 16.637], [1.583, 3.014, 13.878]]}, "notes_on_the_results": {"known_limit": "Where our DFT code holds a lanthanide's 4f shell in the core, it uses pslibrary's PAW files with an added f projector. That projector was set by agreement with VASP, so a repeat in VASP isn't wholly independent. "}, "run_times": ["melt and quench of 2 cells with the learned potential PET-MAD, 64 runs (164 atoms): 2,912 to 4,964 s each on 4 vCPUs (AMD EPYC, Intel Xeon).", "r²SCAN relaxation in our DFT code, 128 runs (164 atoms): 131 to 1,145 s each on 16 vCPUs (AMD EPYC, Intel Xeon).", "HSE06 single point in our DFT code, 4 runs (164 atoms): 548 to 1,209 s each on 16 vCPUs (AMD EPYC, Intel Xeon)."]}